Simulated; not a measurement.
{"formula": "BaSnO2", "space_group": "P2_1/c", "property": "spin–orbit splittings at the band edges", "method": {"name": "r²SCAN with spin–orbit coupling", "program": "dft", "known_error": "In our tests on 11 semiconductors with no atom heavier than tellurium, r²SCAN's split-off energies were typically 5% under the measured ones (in Carrier and Wei, arXiv:cond-mat/0403409), while its gaps are usually too narrow, and its spin splittings have had only one test against measurement (Sakano et al., arXiv:1205.3005)."}, "notes": ["The bands, and so the gap, were made self-consistent with spin–orbit coupling, with no atom moved.", "The crystal has an inversion, which with time reversal keeps every level twofold, so no band's spins are split.", "Coordinates of k are in the reciprocal axes of the conventional cell.", "The remaining notes are on the crystal's structure and ground state.", "The gap in r²SCAN is typically 20 to 30% too narrow, by our tests."], "structure": {"cell": {"a": 5.268, "b": 11.015, "c": 5.464, "beta": 92.37}, "sites": [["Ba", "4e", 0.0149, 0.1263, 0.2418], ["Sn", "4e", 0.4893, 0.6285, 0.7556], ["O", "4e", 0.1221, 0.1288, 0.7329], ["O", "4e", 0.448, 0.6979, 0.1063]], "relaxed_in": "r²SCAN", "starting_structure": "a calculated one from the Open Quantum Materials Database"}, "values": {"r²SCAN_gap_without_the_coupling_eV": 1.8, "r²SCAN_gap_with_the_coupling_eV": 1.8, "valence_top_at": "near k = (0.5, 0.42, 0)", "conduction_bottom_at": "zone-boundary point k = (0.5, 0, 0)", "valence_spin_splitting_meV": 0, "valence_spin_splitting_coefficient_α_eV_Å": 0, "conduction_spin_splitting_meV": 0, "conduction_spin_splitting_coefficient_α_eV_Å": 0}, "ground_state": {"method": "r²SCAN", "program": "dft", "energy_above_hull_meV_per_atom": 89, "magnetic_order": "none"}, "notes_on_the_results": {"notes": ["Without the coupling, neither edge is a threefold level that lies clear of the other bands, so no split-off energy is given."]}, "run_times": {"this_property": ["r²SCAN+SOC single point with band energies (16 atoms, 36 k-points, with a search for the band edges over many further k-points): 20 s on 16 vCPUs (AMD EPYC)."]}}